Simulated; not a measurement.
{"formula": "RbK3S2", "space_group": "P-4m2", "property": "spin–orbit splittings at the band edges", "method": {"name": "r²SCAN with spin–orbit coupling", "program": "dft", "known_error": "In our tests on 11 semiconductors with no atom heavier than tellurium, r²SCAN's split-off energies were typically 5% under the measured ones (in Carrier and Wei, arXiv:cond-mat/0403409), while its gaps are usually too narrow, and its spin splittings have had only one test against measurement (Sakano et al., arXiv:1205.3005)."}, "notes": ["The bands, and so the gap, were made self-consistent with spin–orbit coupling, with no atom moved.", "The remaining notes are on the crystal's structure and ground state.", "The gap in r²SCAN+rVV10 is typically 20 to 30% too narrow, by our tests."], "values": {"r²SCAN_gap_without_the_coupling_eV": 2.6, "r²SCAN_gap_with_the_coupling_eV": 2.6, "valence_top_at": "M", "conduction_bottom_at": "Γ", "valence_spin_splitting_meV": 0, "valence_spin_splitting_coefficient_α_eV_Å": "under 0.05", "conduction_spin_splitting_meV": 0, "conduction_spin_splitting_coefficient_α_eV_Å": "under 0.05"}, "structure": {"cell": {"a": 5.27, "c": 7.453}, "sites": [["Rb", "1a", 0, 0, 0], ["K", "1b", 0.5, 0.5, 0], ["K", "1c", 0.5, 0.5, 0.5], ["K", "1d", 0, 0, 0.5], ["S", "2g", 0, 0.5, 0.2573]], "relaxed_in": "r²SCAN+rVV10", "starting_structure": "a calculated one from the Open Quantum Materials Database"}, "ground_state": {"method": "r²SCAN+rVV10", "program": "dft", "energy_above_hull_meV_per_atom": 17, "magnetic_order": "none"}, "notes_on_the_results": {"notes": ["Without the coupling, neither edge is a threefold level that lies clear of the other bands, so no split-off energy is given.", "Spins at the valence edge: the band's two branches lie within 1 meV of each other. Near M they have no splitting that is linear in k, or one with a coefficient under 0.05 eV Å. The fit gives about 0.018, which is too small to be resolved here.", "Spins at the conduction edge: the band's two branches lie within 1 meV of each other. Near Γ they have no splitting that is linear in k, or one with a coefficient under 0.05 eV Å."]}, "run_times": {"this_property": ["r²SCAN single point, 2 runs (6 atoms): 7 s (245 k-points) and 9 s (75 k-points) on 4 vCPUs (Intel Xeon).", "r²SCAN single point with band energies, 2 runs (6 atoms, 75 k-points): 6 s (bands at 6 k-points) and 8 s (bands at 40 k-points) on 4 vCPUs (Intel Xeon).", "r²SCAN+SOC single point with band energies (6 atoms, 75 k-points, with a search for the band edges over many further k-points): 24 s on 16 vCPUs (Intel Xeon).", "Together these used 8.4 vCPU-minutes."]}}